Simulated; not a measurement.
{"formula": "Na2Ag2ThSe4", "space_group": "C2/m", "property": "Bader charges", "method": {"name": "r²SCAN+rVV10, with Bader's analysis of the density", "program": "our DFT code", "known_error": "In our tests on over 100 crystals, our DFT code's and VASP's mean charges of an element differed by 0.01 e in the median, and by about 0.3 e at most, in perchlorates, where our DFT code's match a calculation with all the electrons."}, "notes": ["Sites are numbered by element in the order of the structure's list, and are given only where an element's atoms differ by 0.05 e or more.", "A Bader charge is not an oxidation state: in a salt it's usually smaller, and in an alloy it also counts how the atoms share the space.", "Our own script averages the atoms' charges, and gives any maximum of the density on a bond between two like atoms of a non-metal or metalloid to those atoms.", "The values leave out spin–orbit coupling.", "The remaining notes are on the crystal's structure and ground state.", "r²SCAN+rVV10 puts Cu's and Ag's filled d levels too high, so such a compound's gap is typically 0.6 to 1.1 eV too narrow, and can close."], "structure": {"cell": {"a": 15.217, "b": 4.205, "c": 7.728, "beta": 115.9}, "sites": [["Na", "4i", 0.1407, 0, 0.5598], ["Ag", "4i", 0.3167, 0, 0.0123], ["Th", "2a", 0, 0, 0], ["Se", "4i", 0.2124, 0, 0.23], ["Se", "4i", 0.4982, 0, 0.7348]], "relaxed_in": "r²SCAN+rVV10", "starting_structure": "a calculated one from the Alexandria database"}, "values": {"mean_charges_e": {"Na": 0.87, "Ag": 0.18, "Th": 2.19, "Se": -1.07}, "charges_of_unlike_sites_e": {"Se1": -1.0, "Se2": -1.15}, "mean_basin_volumes_Å3": {"Na": 10.4, "Ag": 20.5, "Th": 21.4, "Se": 34.8}}, "ground_state": {"method": "r²SCAN+rVV10", "program": "our DFT code", "energy_above_hull_meV_per_atom": 34, "magnetic_order": "none"}, "run_times": {"this_property": ["Our DFT code, r²SCAN+rVV10 single point with Bader charges (9 atoms, 200 k-points): 17 s on 16 vCPUs (Intel Xeon)."]}}